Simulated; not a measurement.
{"material": "amorphous Pr₀.₆Al₀.₄O₁.₅ on Si", "family": "amorphous insulators on silicon, germanium and other cubic channels", "design": {"channel": "Si", "host": "Pr", "guest": "Al", "share": 0.4, "nitrogen": 0}, "what": "one periodic stack of amorphous Pr₀.₆Al₀.₄O₁.₅ and Si(001), with two interfaces", "formula": "Al18Pr28O85Si88", "method": "A stack is periodic, with two abrupt interfaces on Si(001), and has no native oxide, interlayer, hydrogen or fixed charge. The insulator has just enough extra anions to take the electrons of the faces' cut bonds. The insulator was melted and quenched between the faces by the learned potential PET-MAD, with every mass set to 25 u, under restraints that keep the channel whole, its back bonds free of anions, the anions apart and the film unpolarised. Then r²SCAN relaxed it for up to about eight steps at one k-point, with the channel's inner planes held, and lined up the two sides by the potentials at their atoms. The insulator's edges are medians over 6 cells of the glass alone, which PET-MAD quenched and r²SCAN relaxed. They are from PBE0 with 1/ε∞ of exact exchange, in one snapshot of PET-MAD's zero-point and 300 K vibrations. The channel's edges are HSE06's at r²SCAN's lattice, with the valence edge raised as spin–orbit coupling raises r²SCAN's. The code is our DFT code, but for the channel's lattice and spin–orbit shift and the glass's ε∞, which are VASP's.", "check_against_measurements": {"summary": "This method failed its check, against internal photoemission from one group on 12 channels and photoemission from seven groups on silicon. Between channels, a change in the insulator's conduction edge over the channel's valence edge was 0.68 eV off (root mean square), where 0.5 was allowed and predicting no change gives 0.70. A change of insulator was 0.69 eV off for electrons, against 0.64, and 0.87 for holes, against 0.92. Without silica, both were about twice as far off as predicting no change. Against internal photoemission, the conduction edges of insulators other than silica lay 0.5 eV too low on silicon, on average, and 0.5 eV too high on germanium. Barriers for holes were 0.7 eV too high on average, and Al₂O₃'s and HfO₂'s on silicon 0.9 to 2.3 eV too high. Nine of the alloy channels weren't compared, SiGe among them. The channel's gap, which the barrier for electrons subtracts, is unchecked, as are the density, the permittivity and the bonds.", "properties": {}}, "known_limit": "Where our DFT code holds a lanthanide's 4f shell in the core, it uses pslibrary's PAW files with an added f projector. That projector was set by agreement with VASP, so a repeat in VASP isn't wholly independent.", "caveats": ["The potential feels no long-range field, and it sets where the ions near the interface end up, and so the interface's dipole. Melting eight pairs again in r²SCAN moved their mean barriers by up to 0.7 eV, and the standard errors leave that out.", "A stack has a gap if r²SCAN gives it over 0.3 eV at its one k-point. The others are averaged in, and the mean is unsound if they are the majority.", "The learned potential treated Pr as La. DFT has Pr with its 4f shell in the core, so the edges leave out any 4f levels.", "By our own rule, a cell is partly crystallised if its cations' strongest Bragg peak is over half a perfect crystal's. Glassy ones have 0.15 to 0.4 of it, and some lie between.", "The hybrid's gaps of these glasses can miss those of real films by about 2 eV either way. Silica's is 9.9 eV against a measured 8.9 (Afanas'ev and Stesmans, 2000)."], "this_stack": {"electron_barrier_ev": 1.791, "hole_barrier_ev": 2.842, "r2scan_gap_at_one_k_point_ev": 1.233}, "mean_of_all_stacks": {"electron_barrier_ev": 1.783, "hole_barrier_ev": 2.85, "percent_with_a_gap": 100.0}, "partly_crystallised": false, "strongest_bragg_peak_of_the_cations": 0.203, "mean_atom_of_the_channel_faces": {"bonds_to_insulator_anions": 2.0, "bonds_to_insulator_cations": 0.0, "bonds_along_the_face": 0.0, "share_with_under_four_bonds": 0.0}, "largest_force_left_ev_angstrom": 0.668, "quench_ps": 13.8, "structure_from_learned_potential": {"lattice_angstrom": [[10.88, 0.0, 0.0], [0.0, 10.88, 0.0], [0.0, 0.0, 31.732]], "sites_fractional": [["Si", 0.0234, 0.016, 0.4293], ["Si", 0.2265, 0.2264, 0.4297], ["Si", 0.9699, 0.4601, 0.4303], ["Si", 0.2696, 0.7708, 0.4309], ["Si", 0.4788, 0.9764, 0.4322], ["Si", 0.7604, 0.2578, 0.4205], ["Si", 0.5242, 0.5065, 0.4254], ["Si", 0.728, 0.7272, 0.4279], ["Si", 0.1218, 0.3683, 0.3871], ["Si", 0.3732, 0.1202, 0.3884], ["Si", 0.1291, 0.8739, 0.3866], ["Si", 0.3726, 0.6215, 0.3889], ["Si", 0.6244, 0.3714, 0.3802], ["Si", 0.8794, 0.1162, 0.3845], ["Si", 0.622, 0.8744, 0.3878], ["Si", 0.879, 0.6218, 0.3881], ["Si", 0.9988, 0.2476, 0.3422], ["Si", 0.2509, 0.9995, 0.343], ["Si", 0.0011, 0.7491, 0.3444], ["Si", 0.2468, 0.499, 0.345], ["Si", 0.4941, 0.2444, 0.3426], ["Si", 0.7479, 0.9962, 0.3435], ["Si", 0.4971, 0.7477, 0.3441], ["Si", 0.7528, 0.5022, 0.3419], ["Si", 0.125, 0.125, 0.3], ["Si", 0.375, 0.375, 0.3], ["Si", 0.125, 0.625, 0.3], ["Si", 0.375, 0.875, 0.3], ["Si", 0.625, 0.125, 0.3], ["Si", 0.875, 0.375, 0.3], ["Si", 0.625, 0.625, 0.3], ["Si", 0.875, 0.875, 0.3], ["Si", 0.0, 0.0, 0.2571], ["Si", 0.25, 0.25, 0.2571], ["Si", 0.0, 0.5, 0.2571], ["Si", 0.25, 0.75, 0.2571], ["Si", 0.5, 0.0, 0.2571], ["Si", 0.75, 0.25, 0.2571], ["Si", 0.5, 0.5, 0.2571], ["Si", 0.75, 0.75, 0.2571], ["Si", 0.125, 0.375, 0.2143], ["Si", 0.375, 0.125, 0.2143], ["Si", 0.125, 0.875, 0.2143], ["Si", 0.375, 0.625, 0.2143], ["Si", 0.625, 0.375, 0.2143], ["Si", 0.875, 0.125, 0.2143], ["Si", 0.625, 0.875, 0.2143], ["Si", 0.875, 0.625, 0.2143], ["Si", 0.0, 0.25, 0.1714], ["Si", 0.25, 0.0, 0.1714], ["Si", 0.0, 0.75, 0.1714], ["Si", 0.25, 0.5, 0.1714], ["Si", 0.5, 0.25, 0.1714], ["Si", 0.75, 0.0, 0.1714], ["Si", 0.5, 0.75, 0.1714], ["Si", 0.75, 0.5, 0.1714], ["Si", 0.125, 0.125, 0.1286], ["Si", 0.375, 0.375, 0.1286], ["Si", 0.125, 0.625, 0.1286], ["Si", 0.375, 0.875, 0.1286], ["Si", 0.625, 0.125, 0.1286], ["Si", 0.875, 0.375, 0.1286], ["Si", 0.625, 0.625, 0.1286], ["Si", 0.875, 0.875, 0.1286], ["Si", 0.0014, 0.0004, 0.0843], ["Si", 0.2527, 0.25, 0.0843], ["Si", 0.0031, 0.4986, 0.0861], ["Si", 0.2513, 0.7502, 0.0856], ["Si", 0.5035, 0.0002, 0.0865], ["Si", 0.7515, 0.2507, 0.0858], ["Si", 0.502, 0.4989, 0.0844], ["Si", 0.7521, 0.751, 0.0847], ["Si", 0.1292, 0.3781, 0.0415], ["Si", 0.3901, 0.1312, 0.0427], ["Si", 0.1335, 0.8802, 0.0415], ["Si", 0.3783, 0.6269, 0.0423], ["Si", 0.6329, 0.3779, 0.0415], ["Si", 0.8786, 0.1303, 0.0419], ["Si", 0.6327, 0.8839, 0.0423], ["Si", 0.8852, 0.629, 0.0431], ["Si", 0.9851, 0.273, 0.9987], ["Si", 0.2837, 0.9905, 0.0013], ["Si", 0.0302, 0.7328, 0.9998], ["Si", 0.2375, 0.5204, 0.9986], ["Si", 0.5345, 0.234, 0.9974], ["Si", 0.7415, 0.0251, 0.9974], ["Si", 0.4884, 0.774, 0.0029], ["Si", 0.778, 0.4883, 0.0007], ["O", 0.1853, 0.8529, 0.8984], ["O", 0.8973, 0.2096, 0.679], ["O", 0.0435, 0.9771, 0.6517], ["O", 0.2408, 0.7341, 0.6441], ["O", 0.0283, 0.4994, 0.6242], ["O", 0.5295, 0.0265, 0.4779], ["Al", 0.1526, 0.0954, 0.654], ["O", 0.5752, 0.4475, 0.5643], ["O", 0.3601, 0.6543, 0.8929], ["O", 0.4855, 0.2877, 0.9533], ["Al", 0.5712, 0.977, 0.655], ["O", 0.6737, 0.2704, 0.6221], ["O", 0.1236, 0.6238, 0.5516], ["O", 0.6214, 0.6215, 0.4363], ["O", 0.5545, 0.0029, 0.8954], ["O", 0.9811, 0.7821, 0.955], ["O", 0.3726, 0.8736, 0.4483], ["Pr", 0.6161, 0.184, 0.8886], ["O", 0.4166, 0.5156, 0.8169], ["Al", 0.9295, 0.4239, 0.5304], ["O", 0.7938, 0.4026, 0.7324], ["O", 0.111, 0.6955, 0.8224], ["O", 0.1246, 0.1202, 0.4438], ["O", 0.8688, 0.4058, 0.8177], ["Pr", 0.0354, 0.9955, 0.9259], ["O", 0.9137, 0.6194, 0.8864], ["O", 0.3074, 0.2971, 0.7908], ["Al", 0.87, 0.0161, 0.8367], ["O", 0.2432, 0.0522, 0.9572], ["Pr", 0.0641, 0.2512, 0.8251], ["O", 0.143, 0.1747, 0.7035], ["Al", 0.6674, 0.501, 0.7412], ["O", 0.5893, 0.3018, 0.8121], ["O", 0.805, 0.9669, 0.9564], ["Pr", 0.5172, 0.7223, 0.8117], ["Pr", 0.3057, 0.8437, 0.7006], ["O", 0.6642, 0.6716, 0.5954], ["O", 0.3834, 0.603, 0.5297], ["O", 0.5425, 0.4096, 0.7263], ["O", 0.381, 0.877, 0.9884], ["Pr", 0.6071, 0.6191, 0.5188], ["O", 0.4142, 0.6974, 0.7413], ["Pr", 0.2327, 0.5374, 0.7827], ["O", 0.6302, 0.6951, 0.8762], ["O", 0.0164, 0.1087, 0.5487], ["O", 0.4834, 0.583, 0.67], ["Pr", 0.7977, 0.5401, 0.6205], ["O", 0.2817, 0.2911, 0.4703], ["Al", 0.4123, 0.461, 0.6974], ["Al", 0.6621, 0.3135, 0.568], ["Al", 0.6479, 0.1168, 0.5025], ["O", 0.1991, 0.7219, 0.4738], ["O", 0.9721, 0.9517, 0.4726], ["Al", 0.4343, 0.3536, 0.8215], ["O", 0.1552, 0.1163, 0.8715], ["O", 0.2622, 0.5049, 0.714], ["Pr", 0.1755, 0.9179, 0.8252], ["O", 0.9271, 0.6064, 0.7519], ["Al", 0.9261, 0.0004, 0.5234], ["O", 0.6787, 0.5497, 0.7937], ["Pr", 0.3938, 0.974, 0.5406], ["Pr", 0.8716, 0.1464, 0.6139], ["Pr", 0.3828, 0.3743, 0.5257], ["Al", 0.8535, 0.6982, 0.7125], ["Pr", 0.15, 0.6446, 0.8996], ["O", 0.2848, 0.4689, 0.9537], ["O", 0.2262, 0.9759, 0.7505], ["Al", 0.2528, 0.6926, 0.5261], ["O", 0.7359, 0.5457, 0.9558], ["Pr", 0.4056, 0.8671, 0.9061], ["O", 0.0338, 0.2248, 0.9535], ["Al", 0.1299, 0.2124, 0.5644], ["Pr", 0.1141, 0.3791, 0.6819], ["Pr", 0.0616, 0.781, 0.615], ["Pr", 0.7028, 0.8723, 0.5795], ["Pr", 0.4264, 0.2029, 0.6217], ["O", 0.5138, 0.004, 0.6025], ["O", 0.8812, 0.3817, 0.9847], ["O", 0.6085, 0.8246, 0.7476], ["O", 0.7008, 0.2033, 0.462], ["Pr", 0.9702, 0.0406, 0.7248], ["O", 0.7678, 0.0387, 0.529], ["O", 0.8193, 0.3235, 0.5533], ["O", 0.077, 0.3658, 0.5495], ["O", 0.9883, 0.4899, 0.4806], ["Pr", 0.8918, 0.4175, 0.9034], ["O", 0.5072, 0.4544, 0.4723], ["Al", 0.7021, 0.4142, 0.8247], ["O", 0.76, 0.9142, 0.8138], ["O", 0.0612, 0.3883, 0.7596], ["Pr", 0.4163, 0.654, 0.6076], ["O", 0.2879, 0.1794, 0.5591], ["O", 0.417, 0.3149, 0.875], ["O", 0.8652, 0.5671, 0.5475], ["O", 0.7577, 0.0665, 0.7415], ["O", 0.8649, 0.8404, 0.7382], ["O", 0.5364, 0.8147, 0.5402], ["O", 0.9875, 0.0575, 0.7986], ["O", 0.5136, 0.8284, 0.6674], ["Pr", 0.5099, 0.5267, 0.9133], ["O", 0.7674, 0.7535, 0.4768], ["Al", 0.5505, 0.7157, 0.7072], ["O", 0.3566, 0.3154, 0.678], ["Pr", 0.6913, 0.2275, 0.7035], ["O", 0.5681, 0.2055, 0.5405], ["O", 0.1023, 0.3963, 0.8782], ["O", 0.2606, 0.8249, 0.557], ["O", 0.6408, 0.1319, 0.9822], ["O", 0.7308, 0.9911, 0.6425], ["Pr", 0.7613, 0.7577, 0.9266], ["Al", 0.9143, 0.4497, 0.7655], ["Al", 0.1354, 0.4879, 0.5832], ["O", 0.3766, 0.8696, 0.8315], ["O", 0.3018, 0.044, 0.6545], ["O", 0.898, 0.698, 0.6591], ["O", 0.8594, 0.3616, 0.4356], ["O", 0.698, 0.6305, 0.7079], ["O", 0.6898, 0.4134, 0.88], ["O", 0.2886, 0.4569, 0.5953], ["Al", 0.7314, 0.9176, 0.7595], ["O", 0.1327, 0.6262, 0.9844], ["O", 0.5438, 0.7276, 0.9583], ["Pr", 0.3389, 0.1592, 0.734], ["O", 0.5201, 0.0987, 0.6873], ["Pr", 0.2564, 0.2633, 0.9204], ["O", 0.9454, 0.8977, 0.866], ["Pr", 0.8928, 0.7141, 0.8217], ["Pr", 0.9676, 0.711, 0.4993], ["O", 0.1078, 0.2151, 0.6199], ["O", 0.8433, 0.1512, 0.8659], ["O", 0.9297, 0.8596, 0.5535]]}, "structure_after_r2scan": {"lattice_angstrom": [[10.88, 0.0, 0.0], [0.0, 10.88, 0.0], [0.0, 0.0, 31.732]], "sites_fractional": [["Si", 0.0201, 0.0184, 0.4305], ["Si", 0.2239, 0.2286, 0.4306], ["Si", 0.9654, 0.4649, 0.4311], ["Si", 0.2636, 0.7739, 0.431], ["Si", 0.4735, 0.9791, 0.4326], ["Si", 0.7593, 0.2605, 0.4209], ["Si", 0.5208, 0.5104, 0.4261], ["Si", 0.7257, 0.7291, 0.4285], ["Si", 0.1192, 0.3716, 0.3883], ["Si", 0.3705, 0.1229, 0.3887], ["Si", 0.125, 0.8769, 0.3869], ["Si", 0.3694, 0.6238, 0.3894], ["Si", 0.6216, 0.3737, 0.3813], ["Si", 0.8776, 0.1182, 0.3852], ["Si", 0.6201, 0.8769, 0.3888], ["Si", 0.876, 0.624, 0.3883], ["Si", 0.999, 0.2485, 0.3426], ["Si", 0.2504, 0.0002, 0.343], ["Si", 0.0002, 0.7493, 0.3442], ["Si", 0.246, 0.4989, 0.345], ["Si", 0.4941, 0.2448, 0.3428], ["Si", 0.7474, 0.9969, 0.3437], ["Si", 0.4968, 0.7482, 0.3444], ["Si", 0.7513, 0.5016, 0.3421], ["Si", 0.125, 0.125, 0.3], ["Si", 0.375, 0.375, 0.3], ["Si", 0.125, 0.625, 0.3], ["Si", 0.375, 0.875, 0.3], ["Si", 0.625, 0.125, 0.3], ["Si", 0.875, 0.375, 0.3], ["Si", 0.625, 0.625, 0.3], ["Si", 0.875, 0.875, 0.3], ["Si", 0.0, 0.0, 0.2571], ["Si", 0.25, 0.25, 0.2571], ["Si", 0.0, 0.5, 0.2571], ["Si", 0.25, 0.75, 0.2571], ["Si", 0.5, 0.0, 0.2571], ["Si", 0.75, 0.25, 0.2571], ["Si", 0.5, 0.5, 0.2571], ["Si", 0.75, 0.75, 0.2571], ["Si", 0.125, 0.375, 0.2143], ["Si", 0.375, 0.125, 0.2143], ["Si", 0.125, 0.875, 0.2143], ["Si", 0.375, 0.625, 0.2143], ["Si", 0.625, 0.375, 0.2143], ["Si", 0.875, 0.125, 0.2143], ["Si", 0.625, 0.875, 0.2143], ["Si", 0.875, 0.625, 0.2143], ["Si", 0.0, 0.25, 0.1714], ["Si", 0.25, 0.0, 0.1714], ["Si", 0.0, 0.75, 0.1714], ["Si", 0.25, 0.5, 0.1714], ["Si", 0.5, 0.25, 0.1714], ["Si", 0.75, 0.0, 0.1714], ["Si", 0.5, 0.75, 0.1714], ["Si", 0.75, 0.5, 0.1714], ["Si", 0.125, 0.125, 0.1286], ["Si", 0.375, 0.375, 0.1286], ["Si", 0.125, 0.625, 0.1286], ["Si", 0.375, 0.875, 0.1286], ["Si", 0.625, 0.125, 0.1286], ["Si", 0.875, 0.375, 0.1286], ["Si", 0.625, 0.625, 0.1286], ["Si", 0.875, 0.875, 0.1286], ["Si", 0.0015, 0.9986, 0.0843], ["Si", 0.2525, 0.2492, 0.0842], ["Si", 0.0028, 0.4972, 0.086], ["Si", 0.2529, 0.7467, 0.0857], ["Si", 0.5034, 0.9997, 0.0861], ["Si", 0.7537, 0.2473, 0.0857], ["Si", 0.5028, 0.4971, 0.0843], ["Si", 0.7534, 0.7483, 0.0844], ["Si", 0.1254, 0.3743, 0.0413], ["Si", 0.387, 0.129, 0.0419], ["Si", 0.1301, 0.8722, 0.0424], ["Si", 0.3765, 0.6209, 0.0412], ["Si", 0.6329, 0.3723, 0.0419], ["Si", 0.8784, 0.1258, 0.0408], ["Si", 0.6312, 0.8788, 0.0423], ["Si", 0.8831, 0.6225, 0.0419], ["Si", 0.9851, 0.2682, 0.997], ["Si", 0.2783, 0.9827, 0.0031], ["Si", 0.03, 0.7254, 0.9989], ["Si", 0.233, 0.5131, 0.9978], ["Si", 0.5351, 0.2294, 0.9969], ["Si", 0.7384, 0.0188, 0.9971], ["Si", 0.4869, 0.7698, 0.0019], ["Si", 0.7772, 0.4778, 0.9997], ["O", 0.1702, 0.849, 0.8993], ["O", 0.8839, 0.2202, 0.6792], ["O", 0.0328, 0.9752, 0.6545], ["O", 0.227, 0.7396, 0.6414], ["O", 0.0195, 0.5075, 0.6247], ["O", 0.5206, 0.033, 0.4784], ["Al", 0.135, 0.1, 0.656], ["O", 0.5671, 0.4572, 0.5644], ["O", 0.3605, 0.6501, 0.8915], ["O", 0.4914, 0.2893, 0.9528], ["Al", 0.5587, 0.9901, 0.655], ["O", 0.6618, 0.2818, 0.6228], ["O", 0.1163, 0.6328, 0.553], ["O", 0.6181, 0.6248, 0.4372], ["O", 0.4595, 0.0605, 0.8993], ["O", 0.9747, 0.7815, 0.9562], ["O", 0.3665, 0.8771, 0.4486], ["Pr", 0.597, 0.1958, 0.8836], ["O", 0.3867, 0.5196, 0.8103], ["Al", 0.9232, 0.4324, 0.5317], ["O", 0.7808, 0.4172, 0.7315], ["O", 0.0964, 0.7099, 0.8223], ["O", 0.122, 0.1219, 0.4449], ["O", 0.8461, 0.413, 0.818], ["Pr", 0.0238, 0.9905, 0.9262], ["O", 0.9054, 0.6211, 0.8882], ["O", 0.2926, 0.2826, 0.792], ["Al", 0.8612, 0.0411, 0.8366], ["O", 0.2324, 0.0366, 0.9585], ["Pr", 0.0858, 0.2673, 0.8207], ["O", 0.1242, 0.1789, 0.7055], ["Al", 0.649, 0.509, 0.7397], ["O", 0.5677, 0.3065, 0.8116], ["O", 0.7964, 0.957, 0.9555], ["Pr", 0.4999, 0.7199, 0.8146], ["Pr", 0.288, 0.855, 0.6969], ["O", 0.6505, 0.6815, 0.5948], ["O", 0.3749, 0.61, 0.5297], ["O", 0.5283, 0.4146, 0.7225], ["O", 0.3785, 0.8726, 0.9896], ["Pr", 0.5964, 0.6293, 0.519], ["O", 0.3878, 0.712, 0.7426], ["Pr", 0.2152, 0.5786, 0.7767], ["O", 0.6651, 0.7344, 0.8662], ["O", 0.0036, 0.1163, 0.5503], ["O", 0.4638, 0.5976, 0.6715], ["Pr", 0.7857, 0.5453, 0.6198], ["O", 0.2794, 0.2902, 0.4717], ["Al", 0.3933, 0.4693, 0.6959], ["Al", 0.6524, 0.3233, 0.5685], ["Al", 0.6387, 0.1247, 0.5028], ["O", 0.1894, 0.7252, 0.4735], ["O", 0.967, 0.9557, 0.4744], ["Al", 0.4125, 0.3618, 0.8197], ["O", 0.1519, 0.1156, 0.8707], ["O", 0.2432, 0.518, 0.7098], ["Pr", 0.1623, 0.9264, 0.8258], ["O", 0.8985, 0.6249, 0.7569], ["Al", 0.9161, 0.0056, 0.5248], ["O", 0.6495, 0.5515, 0.7929], ["Pr", 0.3847, 0.9839, 0.5402], ["Pr", 0.8582, 0.1569, 0.6134], ["Pr", 0.3766, 0.3836, 0.5267], ["Al", 0.8307, 0.7092, 0.7145], ["Pr", 0.1394, 0.6383, 0.8941], ["O", 0.2854, 0.4508, 0.9552], ["O", 0.2097, 0.9768, 0.7509], ["Al", 0.2449, 0.7005, 0.526], ["O", 0.7224, 0.5344, 0.9564], ["Pr", 0.3804, 0.8716, 0.9078], ["O", 0.0405, 0.2132, 0.9537], ["Al", 0.1193, 0.2189, 0.5659], ["Pr", 0.0976, 0.3838, 0.6838], ["Pr", 0.0398, 0.78, 0.6172], ["Pr", 0.6894, 0.8826, 0.5794], ["Pr", 0.4095, 0.2114, 0.6231], ["O", 0.4987, 0.0114, 0.6025], ["O", 0.881, 0.3747, 0.9812], ["O", 0.5886, 0.8314, 0.7531], ["O", 0.6979, 0.2036, 0.4618], ["Pr", 0.9475, 0.0516, 0.7259], ["O", 0.7577, 0.0463, 0.5304], ["O", 0.8126, 0.3343, 0.5568], ["O", 0.0701, 0.3731, 0.5507], ["O", 0.9818, 0.4992, 0.4816], ["Pr", 0.8779, 0.4124, 0.8979], ["O", 0.5022, 0.461, 0.4733], ["Al", 0.6799, 0.42, 0.8241], ["O", 0.7523, 0.9423, 0.8132], ["O", 0.0475, 0.4134, 0.7598], ["Pr", 0.4049, 0.6633, 0.6073], ["O", 0.2785, 0.188, 0.5609], ["O", 0.4029, 0.3373, 0.8749], ["O", 0.8587, 0.5756, 0.5485], ["O", 0.7337, 0.078, 0.7396], ["O", 0.8425, 0.8559, 0.7367], ["O", 0.5258, 0.8234, 0.5391], ["O", 0.9746, 0.0899, 0.7984], ["O", 0.4992, 0.8451, 0.6707], ["Pr", 0.4857, 0.505, 0.9197], ["O", 0.7639, 0.7545, 0.4776], ["Al", 0.5293, 0.729, 0.7102], ["O", 0.3327, 0.3229, 0.6785], ["Pr", 0.6788, 0.2426, 0.7015], ["O", 0.5594, 0.2172, 0.54], ["O", 0.0865, 0.4046, 0.876], ["O", 0.2518, 0.8357, 0.5547], ["O", 0.6378, 0.1251, 0.9822], ["O", 0.7173, 0.0037, 0.6406], ["Pr", 0.757, 0.7428, 0.9294], ["Al", 0.8964, 0.4652, 0.7674], ["Al", 0.1293, 0.4957, 0.5844], ["O", 0.363, 0.8671, 0.8342], ["O", 0.2872, 0.0547, 0.657], ["O", 0.8823, 0.6986, 0.6618], ["O", 0.8586, 0.3622, 0.4376], ["O", 0.6757, 0.6441, 0.7092], ["O", 0.6644, 0.4219, 0.8793], ["O", 0.284, 0.4636, 0.5946], ["Al", 0.7112, 0.9313, 0.7603], ["O", 0.1316, 0.6198, 0.9814], ["O", 0.5389, 0.728, 0.956], ["Pr", 0.3245, 0.1583, 0.7323], ["O", 0.5068, 0.1142, 0.686], ["Pr", 0.2645, 0.2328, 0.919], ["O", 0.9428, 0.9188, 0.8626], ["Pr", 0.8607, 0.7357, 0.8257], ["Pr", 0.9631, 0.7179, 0.5015], ["O", 0.0927, 0.2188, 0.6212], ["O", 0.8153, 0.1633, 0.8699], ["O", 0.9161, 0.8661, 0.5557]]}, "definitions": "The barrier for holes is the channel's valence edge less the insulator's, and that for electrons is the insulator's conduction edge less the channel's. By our own rule, the glass's valence edge passes over one filled level for every 20 anions, which in oxides usually puts it 0.2 to 0.7 eV under the highest, and with nitrogen can put it further. Its conduction edge passes over up to as many empty levels that are spread over fewer than ten atoms.", "run_times": ["r²SCAN and HSE06 on the channel's crystal in our DFT code (8 atoms): 26 s on 16 vCPUs (Intel Xeon).", "melt, quench and vibrations of the glass with PET-MAD, 6 runs (100 atoms): 1,958 to 5,308 s each on 4 vCPUs (AMD EPYC).", "r²SCAN relaxation of the glass in our DFT code, 6 runs (100 atoms): 185 to 759 s each on 16 vCPUs (AMD EPYC, Intel Xeon).", "levels of the glass in our DFT code, once with HSE06 and twice with dielectric-dependent PBE0, 6 runs (100 atoms): 222 to 476 s each on 16 vCPUs (AMD EPYC, Intel Xeon).", "melt and quench of the insulator on the channel with PET-MAD, 10 runs (219 atoms): 736 to 1,455 s each on 16 vCPUs (AMD EPYC, Intel Xeon).", "r²SCAN relaxation of the stack in our DFT code, 10 runs (219 atoms): 156 to 563 s each on 16 vCPUs (AMD EPYC, Intel Xeon)."]}